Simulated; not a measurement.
{"formula": "FeRh2", "space_group": "Cmmm", "property": "relaxed structure and formation energy", "method": {"name": "r²SCAN", "program": "dft", "known_error": "On magnetic metals in our tests, it missed measured formation enthalpies by 0.08 eV per atom and volumes by 2% on average. Its competing phases and elements may have used any of our builds. Put on one zero, their energies agreed within 0.13 meV per atom in nine of ten, but about one magnetic run in fifty ended in another state."}, "notes": ["A learned potential took the relaxation's first steps, and DFT finished it. No distortion of lower symmetry was looked for, except any that an order of spins or orbitals brings, so the crystal may be unstable against one.", "The hull is built from a list of measured and predicted phases of these elements, in the same method. Most of those were relaxed by a learned potential and then loosely by DFT, which in a few left the potential's cell as it was.", "In our tests the cohesive energies of 22 transition metals missed by 0.4 eV per atom on average, and a compound carries its elements' errors in proportion.", "The states at the Fermi level are averaged over about 0.1 eV.", "A label such as Rh1 counts that element's sites, in the structure's order.", "The formation energy is relative to ferromagnetic bcc Fe and fcc Rh.", "Our list of phases has no other structure of this formula, so none was compared.", "r²SCAN puts the magnetic metals Cr, Fe and Co too low in energy beside many of their compounds, so one that has been made can seem unstable, most of all where that element is among its competing phases. In our tests, the formation energies of CoSb, Co₂P, Zr₂Co, HfCo₂, FeGe, FeSi and Cr₃Si lay about 0.1 to 0.2 eV per atom above measured ones, but those of Pt's alloys with Cr or Fe (CrPt₃, FePt, FePt₃ and Fe₃Pt) lay about as far below.", "r²SCAN can give a metal moments that are too large, or that the real one lacks, and can choose the wrong order."], "values": {"formation_energy_eV_per_atom": -0.099, "energy_above_hull_meV_per_atom": 60, "cohesive_energy_eV_per_atom": 5.28, "band_gap_eV": 0.0, "states_at_fermi_level_per_eV_per_atom": 0.92, "unenhanced_sommerfeld_coefficient_mJ_per_K2_per_mol_of_atoms": 2.17, "density_g_per_cm3": 10.81, "volume_Å3_per_atom": 13.39, "magnetic_order": "antiferromagnetic", "kind_of_order_is_decided_in_this_method": true, "net_moment_μB_per_formula_unit": 0.0, "dimensions_of_bonding": 3, "is_polar": false, "nearest_neighbours_Å": {"Fe–Rh": 2.62, "Rh–Rh": 2.64}, "neighbours": {"Fe": "10 Rh at 2.62 to 2.68 Å and 2 Fe at 2.76 Å [cuboctahedron]", "Rh1": "8 Rh (4 at 2.64 and 4 at 2.66 Å) and 4 Fe at 2.67 Å [cuboctahedron]", "Rh2": "4 Fe at 2.62 Å and 8 Rh (4 at 2.64 and 4 at 2.70 Å) [cuboctahedron]", "Rh3": "6 Fe (4 at 2.64 and 2 at 2.68 Å) and 6 Rh (2 at 2.66, 2 at 2.69 and 2 at 2.70 Å) [cuboctahedron]"}, "lowest_mixture_of_other_formulas": [{"formula": "FeRh", "space_group": "Pm-3m", "share_of_atoms": 0.556, "formation_energy_eV_per_atom": -0.235, "structure_is_from": "the Materials Project"}, {"formula": "FeRh7", "space_group": "Fm-3m", "share_of_atoms": 0.444, "formation_energy_eV_per_atom": -0.065, "structure_is_from": "Alexandria"}], "energy_above_that_mixture_meV_per_atom": 60}, "structure": {"cell": {"a": 3.804, "b": 11.499, "c": 3.674}, "sites": [["Fe", "4i", 0, 0.3372, 0], ["Rh", "2a", 0, 0, 0], ["Rh", "2c", 0.5, 0, 0.5], ["Rh", "4j", 0, 0.1672, 0.5]], "relaxed_in": "r²SCAN", "before_relaxation": {"source": "a calculated one from the Alexandria database", "space_group": "Cmmm", "cell": {"a": 3.83, "b": 11.47, "c": 3.731}, "sites": [["Fe", "4i", 0, 0.335, 0], ["Rh", "2a", 0, 0, 0], ["Rh", "2c", 0.5, 0, 0.5], ["Rh", "4j", 0, 0.1679, 0.5]]}}, "notes_on_the_results": {"notes": ["The relaxed crystal is itself among the listed phases, one from Alexandria."]}, "run_times": {"relaxation_and_ground_state": ["The learned potential PET-OMat, first guess at the structure, which DFT may not use (6 atoms): 12 s on 4 vCPUs (Intel Xeon).", "r²SCAN single point, 8 runs (6 atoms): from 9 s (540 k-points, light settings) to 27 s (1,080 k-points, spin-polarised) on 4 vCPUs (AMD EPYC), summing to 2.0 min.", "r²SCAN single point, 11 runs (12 atoms, spin-polarised): from 7 s (270 k-points, light settings) to 22 s (540 k-points) on 16 vCPUs (AMD EPYC), summing to 2.1 min.", "r²SCAN relaxation, 5 runs (spin-polarised): from 16 s (6 atoms, 480 k-points, 6 steps) to 29 s (12 atoms, 540 k-points, 4 steps) on 16 vCPUs (AMD EPYC), summing to 97 s.", "r²SCAN single point with band energies (12 atoms, 540 k-points, bands at 249 k-points, spin-polarised): 33 s on 16 vCPUs (AMD EPYC).", "Together these used 78 vCPU-minutes."]}}